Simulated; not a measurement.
{"formula": "Na2InGaTe4", "space_group": "I-4", "property": "band gap", "method": {"name": "HSE06, without phonons or spin–orbit coupling, but for the values that name the coupling", "program": "dft", "known_error": "In our tests on 150 semiconductors to which it gave 1 to 4 eV, HSE06 missed the measured gap by 0.3 eV on average, and was up to about 1 eV too narrow in ionic ones."}, "notes": ["The change that spin–orbit coupling makes to the gap is from HSE06 made self-consistent with it.", "In our tests on 16 gaps under 4 eV, HSE06 with the coupling was 0.2 eV narrower than measured on average, and it can be 1 eV narrower in an ionic crystal."], "structure": {"cell": {"a": 7.228, "c": 10.73}, "sites": [["Na", "2a", 0, 0, 0], ["Na", "2c", 0, 0.5, 0.25], ["In", "2b", 0, 0, 0.5], ["Ga", "2d", 0, 0.5, 0.75], ["Te", "8g", 0.2067, 0.2626, 0.6299]], "relaxed_in": "r²SCAN+rVV10", "starting_structure": "a calculated one from the Alexandria database"}, "values": {"band_gap_eV": 2.21, "gap_type": "direct", "valence_top_at": "Γ", "conduction_bottom_at": "Γ", "least_direct_gap_eV": 2.21, "band_gap_with_spin_orbit_eV": 2.01, "least_direct_gap_with_spin_orbit_eV": 2.01}, "ground_state": {"method": "r²SCAN+rVV10", "program": "dft", "energy_above_hull_meV_per_atom": 24, "band_gap_eV": 1.87, "band_gap_with_spin_orbit_eV": 1.7, "magnetic_order": "none"}, "run_times": {"this_property": ["HSE06 single point with band energies, 2 runs (8 atoms): 5 s (16 k-points, bands at 1 k-point) and 39 s (4×4×4 k-mesh, bands at 2 k-points) on 16 vCPUs.", "HSE06+SOC single point with band energies (8 atoms, 16 k-points, bands at 1 k-point): 77 s on 16 vCPUs (Intel Xeon).", "Together these used 32 vCPU-minutes."]}}